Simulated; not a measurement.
{"formula": "CsAu3Se2", "space_group": "P-3m1", "property": "spin–orbit splittings at the band edges", "method": {"name": "r²SCAN with spin–orbit coupling", "program": "dft", "known_error": "In our tests on 11 semiconductors with no atom heavier than tellurium, r²SCAN's split-off energies were typically 5% under the measured ones (in Carrier and Wei, arXiv:cond-mat/0403409), while its gaps are usually too narrow, and its spin splittings have had only one test against measurement (Sakano et al., arXiv:1205.3005)."}, "notes": ["The bands, and so the gap, were made self-consistent with spin–orbit coupling, with no atom moved.", "The crystal has an inversion, which with time reversal keeps every level twofold, so no band's spins are split.", "The remaining notes are on the crystal's structure and ground state.", "The gap in r²SCAN+rVV10 is typically 20 to 30% too narrow, by our tests.", "With spin–orbit coupling a gap in r²SCAN+rVV10 is usually too narrow, so it needn't be nearer the real one than the gap without."], "structure": {"cell": {"a": 6.282, "c": 5.144}, "sites": [["Cs", "1a", 0, 0, 0], ["Au", "3f", 0.5, 0, 0.5], ["Se", "2d", "1/3", "2/3", 0.1796]], "relaxed_in": "r²SCAN+rVV10", "starting_structure": "a measured one from the Crystallography Open Database"}, "values": {"r²SCAN_gap_without_the_coupling_eV": 2.01, "r²SCAN_gap_with_the_coupling_eV": 1.84, "valence_top_at": "A", "conduction_bottom_at": "M", "valence_spin_splitting_meV": 0, "valence_spin_splitting_coefficient_α_eV_Å": 0, "conduction_spin_splitting_meV": 0, "conduction_spin_splitting_coefficient_α_eV_Å": 0}, "ground_state": {"method": "r²SCAN+rVV10", "program": "dft", "energy_above_hull_meV_per_atom": 0, "magnetic_order": "none"}, "notes_on_the_results": {"notes": ["Without the coupling, neither edge is a threefold level that lies clear of the other bands, so no split-off energy is given."]}, "run_times": {"this_property": ["r²SCAN single point, 2 runs (6 atoms): 10 s (80 k-points) and 11 s (243 k-points) on 4 vCPUs (AMD EPYC).", "r²SCAN single point with band energies, 4 runs (6 atoms, 80 k-points): from 6 s (bands at 6 k-points) to 11 s (bands at 52 k-points) on 4 vCPUs (AMD EPYC), summing to 33 s.", "r²SCAN+SOC single point with band energies (6 atoms, 80 k-points, with a search for the band edges over many further k-points): 10 s on 16 vCPUs (AMD EPYC).", "Together these used 6.3 vCPU-minutes."]}}